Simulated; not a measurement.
{"formula": "LiTl3Pa2Te6", "space_group": "C2/m", "property": "Bader charges", "method": {"name": "r²SCAN+rVV10, with Bader's analysis of the density", "program": "our DFT code", "known_error": "In our tests on over 100 crystals, our DFT code's and VASP's mean charges of an element differed by 0.01 e in the median, and by about 0.3 e at most, in perchlorates, where our DFT code's match a calculation with all the electrons."}, "notes": ["A Bader charge is not an oxidation state: in a salt it's usually smaller, and in an alloy it also counts how the atoms share the space.", "Our own script averages the atoms' charges, and gives any maximum of the density on a bond between two like atoms of a non-metal or metalloid to those atoms.", "The values leave out spin–orbit coupling.", "The remaining notes are on the crystal's structure and ground state.", "Few compounds of Pa have been made, so a missing competing phase is likelier than usual.", "A partly filled 5f shell has several states in r²SCAN, and a calculation can end in one that is up to 0.1 eV per atom above the lowest, with another gap and another ranking of the magnetic orders.", "With moments on an open 5f shell, the gap in r²SCAN+rVV10 was typically one to two thirds of HSE06's in our tests, both without spin–orbit coupling, which may narrow them.", "With spin–orbit coupling a gap in r²SCAN+rVV10 is usually too narrow, so it needn't be nearer the real one than the gap without.", "r²SCAN+rVV10 can choose the wrong magnetic order, or give one to a crystal that really has none."], "caution": "Some of these results are doubtful; see the notes after them.", "values": {"mean_charges_e": null}, "structure": {"cell": {"a": 7.689, "b": 13.329, "c": 8.475, "beta": 107.47}, "sites": [["Li", "2a", 0, 0, 0], ["Tl", "2d", 0, 0.5, 0.5], ["Tl", "4h", 0, 0.1657, 0.5], ["Pa", "4g", 0, 0.3332, 0], ["Te", "4i", 0.2659, 0, 0.7871], ["Te", "8j", 0.2421, 0.1696, 0.2182]], "relaxed_in": "r²SCAN+rVV10", "starting_structure": "a calculated one from the Alexandria database"}, "ground_state": {"method": "r²SCAN+rVV10", "program": "our DFT code", "energy_above_hull_meV_per_atom": 5, "magnetic_order": "antiferromagnetic"}, "notes_on_the_results": {"notes": ["A run for this analysis departs from the ground state's: a moment differs by 2.05 μB. So one of the two isn't converged, or they are in different states. For that reason its figures, which follow, don't count as the crystal's values.", "Bader charges, in e, as each element's mean: Li +0.91, Tl +0.48, Pa +1.86 and Te −1.01.", "The atoms' regions have mean volumes, in Å³, of: Li 4.6, Tl 32.3, Pa 23.6 and Te 44.3.", "The remaining notes are on the crystal's structure and ground state.", "The ground state's moments on protactinium are the spins alone, without the orbital moments that spin–orbit coupling brings. The real moments on protactinium, and their order, may be quite different, or they may vanish.", "The ground state's band edges weren't searched for again with spin–orbit coupling, so its gap with that may be too wide."]}, "run_times": {"this_property": ["Our DFT code, r²SCAN+rVV10 single point with Bader charges (24 atoms, 50 k-points, spin-polarised): 3.5 min on 16 vCPUs (Intel Xeon)."]}}